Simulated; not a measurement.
{"formula": "GdMnO3", "space_group": "Pnma", "property": "relaxed structure and ground state", "method": {"name": "PBE", "program": "dft", "in_general": "The crystal is relaxed with density functional theory in a plane-wave PAW code, using PBE, a GGA functional, with spin. DFT starts from a learned potential's guess (PET-MAD or PET-OMat) where that lies near the starting structure, and from the starting structure too where the guess goes far. A few collinear magnetic orders are tried wherever a moment survives, and the relaxation keeps the starting symmetry unless such an order lowers it. All this is at 0 K, for perfectly ordered crystals, without zero-point energy, spin–orbit coupling, a Hubbard U or long-range dispersion forces."}, "structure": {"cell": {"a": 5.956, "b": 7.419, "c": 5.345}, "sites": [["Gd", "4c", 0.0855, 0.25, 0.4815], ["Mn", "4a", 0, 0, 0], ["O", "4c", 0.468, 0.25, 0.6065], ["O", "8d", 0.1708, 0.5512, 0.7052]], "relaxed_in": "PBE", "starting_structure": "a measured one from the Crystallography Open Database", "before_relaxation": {"space_group": "Pnma", "cell": {"a": 5.866, "b": 7.431, "c": 5.318}, "sites": [["Gd", "4c", 0.0807, 0.25, 0.4834], ["Mn", "4a", 0, 0, 0], ["O", "4c", 0.471, 0.25, 0.603], ["O", "8d", 0.1754, 0.5508, 0.7057]]}}, "values": {"volume_Å3_per_atom": 11.81, "density_g_per_cm3": 7.32, "formation_energy_eV_per_atom": -2.595, "band_gap_eV": 0.56, "least_direct_gap_eV": 0.65, "magnetic_order": "antiferromagnetic", "net_spin_moment_μB_per_formula_unit": 0.0, "largest_atomic_spin_moment_μB": 6.8}, "measured": ["Measured at an unlisted temperature: a = 5.866 Å, b = 7.431 Å and c = 5.318 Å (Mori et al., Materials Letters 54, 238, 2002; COD 1531806). The relaxed volume is 1.9% larger. In the measured cell, the relaxed fractional coordinates put every atom within 0.03 Å of its measured place."], "notes_on_the_results": {"notes": ["Relaxed GdMnO₃: space group Pnma, 20 atoms in the primitive cell, 11.81 Å³ per atom, 7.32 g/cm³", "Neighbours: Gd has 8 O at 2.31 to 2.58 Å [1 more O at 3.22 Å]. Mn has 6 O (2 at 1.91, 2 at 1.95 and 2 at 2.28 Å) [MnO₆ octahedron, uneven bonds, angles 86 to 94°]. O1 has 2 Mn at 1.95 Å (144° apart) and 2 Gd at 2.31 and 2.37 Å. O2 has 2 Mn at 1.91 and 2.28 Å and 3 Gd (1 at 2.35, 1 at 2.54 and 1 at 2.58 Å). The shortest Gd–Mn distance is 3.09 Å, Mn–Mn 3.71 Å and Gd–Gd 3.85 Å.", "Formation energy: −2.595 eV per atom, from hcp Gd (space group P6_3/mmc, antiferromagnetic in PBE, unlike the real metal), α-Mn (space group I-43m, taken as ferrimagnetic, unlike the real metal) and O₂ molecules.", "Magnetism: antiferromagnetic, with no net moment. Mn spins are opposed in half of the Mn–Mn pairs at 3.71 Å and in half at 4.00 Å. Gd spins are opposed in half of the Gd–Gd pairs at 3.85 Å and in half at 3.87 Å. The pairs of Mn spins that O bridges at over 140° are Mn–O–Mn at 3.71 Å (144°) and 4.00 Å (145°), half opposed. The moments within atomic spheres, whose radii are about 0.4 of each atom's shortest bond and so grow with it, are Gd ±6.79; Mn ±3.05; O1 ±0.03 and 0.00; O2 ±0.07 and 0.00 μB.", "This is the lowest state found from 37 collinear starts. On the structure relaxed from parallel spins, rougher runs with fewer k-points give the states these energies in meV per Gd or Mn atom, by the share of pairs that are opposed: Gd opposed to Mn (none of Mn–Mn at 3.73 Å, none at 4.00 Å, none at 5.37 Å, none of Gd–Gd at 3.88 Å and all of Gd–Mn at 3.10 Å), −29; this order (half of Mn–Mn at 3.73 Å, half at 4.00 Å, all at 5.37 Å, half of Gd–Gd at 3.88 Å and 3/4 of Gd–Mn at 3.10 Å), −27; half of Mn–Mn at 3.73 Å, half at 4.00 Å, none at 5.37 Å, none of Gd–Gd at 3.88 Å and 3/4 of Gd–Mn at 3.10 Å, −26; all of Mn–Mn at 3.73 Å, all at 4.00 Å, none at 5.37 Å, all of Gd–Gd at 3.88 Å and half of Gd–Mn at 3.10 Å, −19.5; parallel, 0. With each relaxed and with the full k-points, this state lies 31 meV per Gd or Mn atom below parallel spins. The order that is lowest in the list ends 2.2 meV per Gd or Mn atom above this one. The list leaves out further states, from −26 up. In the list, the state at 0 is a metal.", "This order shifts atoms by up to 0.02 Å, which is averaged out in the structure above. Before that averaging, Mn has 6 O (4 at 1.90 to 1.95 and 2 at 2.26 to 2.30 Å); half of Gd has 8 O at 2.31 to 2.59 Å and half has 8 O at 2.31 to 2.58 Å.", "Band gap (PBE): 0.56 eV, indirect. The least direct gap is 0.65 eV. That is in the zone of the magnetic cell, which is twice as large as the crystal's primitive cell and folds its bands."]}, "run_times": {"this_calculation": ["PBE single point, 22 runs (20 atoms, spin-polarised): from 24 s to 73 s (both of those: 72 k-points, light settings) on 4 vCPUs (Intel Xeon), summing to 19 min.", "PBE single point, 27 runs (spin-polarised): from 8 s (20 atoms, 72 k-points, light settings) to 61 s (40 atoms, 96 k-points) on 16 vCPUs, summing to 9.8 min.", "PBE relaxation, 6 runs (spin-polarised): from 19 s (20 atoms, 72 k-points, 6 steps) to 62 s (20 atoms, 72 k-points, 5 steps) on 16 vCPUs, summing to 3.5 min.", "PBE single point with band energies, 2 runs (40 atoms, 96 k-points, spin-polarised): 52 s (bands at 10 k-points) and 2.6 min (bands at 100 k-points) on 16 vCPUs (AMD EPYC).", "Together these used 5.7 vCPU-hours."]}}